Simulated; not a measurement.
{"subject": "Segregation of Ta in place of Al to the Σ11 (113)[1-10] symmetric tilt boundary of Al3Sc (L12)", "series": ["Guests in place of Al at the Σ11 (113)[1-10] symmetric tilt boundary of Al3Sc (L12), in which the guest changes", "Ta in place of Al at the grain boundaries of Al3Sc (L12), in which the boundary changes"], "method": "Plane-wave PAW r²SCAN, at a cutoff of 330 eV, with no spin–orbit coupling, zero-point energy or entropy. The periodic cell has 176 sites and one guest for every 1.11 nm² of the boundary, 10.0 Å from its images. Its size is fixed, and its second boundary, whose atoms are held, is 13.8 Å away. The learned potential PET-MAD proposed forms at the boundary from 55 starts. r²SCAN relaxed 7 of those forms, mostly the likeliest to be lowest. The perfect crystal, in a cell of 108 sites, was searched likewise. Throughout, the perfect crystal included, the guest replaces one Al atom. It may prefer another sort of site, which isn't compared here. A guest beside a vacancy wasn't tried, and a large one may lie lower there. Relaxations ran to 0.015 eV/Å, looser than the program's default, on 4 k-points with a Gaussian smearing of 0.25 eV. Each energy is a single point on 18 k-points, at a smearing of 0.15 eV, with a search for lower electronic states, extrapolated to no smearing. In those the program solves a few k-points and interpolates to the rest, which isn't its default, and the search's trials take a coarser mesh. The other cells' meshes are about as dense. The other methods are such single points on r²SCAN's lowest structures, scaled to their own volume of Al3Sc: PBEsol (300 eV, lengths × 0.9961) and RPBE (300 eV, lengths × 1.0128). Neighbours are an element's atoms up to 1.25 times as far as its nearest. A segregation energy is a form's energy less that of the guest's lowest form in the perfect crystal, so a negative one means that the boundary binds it. Whether the guest would dissolve or precipitate isn't tested.", "known_errors": "In our tests on 6 cases in conducting compounds, twice the area moved the lowest segregation energy by 0.03 eV on average (3% of the mean size, and at most 0.05 eV), and the change in the work of separation by 0.02 eV on average (2% of the mean size, and at most 0.03 eV). Harder searches on other potentials found a form over 0.05 eV lower, in the bulk or at the boundary, in 1 of 20 random cases, and on the faces in 1 of 20. The wider cells were of NiAl, RuAl and TiN, the searches were in those, ZrN and TaN, and neither had a silicide or an antisite.", "lab_check": "Too few measurements could be compared to pass or fail our segregation energies in conducting compounds. Against the only one, a loosely measured free energy in NiAl, r²SCAN bound the guest too strongly, by 438% of the measured size.", "clean_boundary": {"method": "r²SCAN", "crystal": "L12", "sigma": 11, "disorientation_deg": 50.48, "energy_J_m2": 0.538, "excess_volume_A": 0.29, "work_of_separation_J_m2": 2.57, "roomiest_hole_radius_A": 2.23, "roomiest_hole_radius_in_the_bulk_A": 2.04, "repeat_in_coincidence_cells": 1, "found_by": "A search of 1,468 trials on interatomic potentials, ranked by the learned PET-MAD, varied the grains' slide, the boundary's number of atoms and its repeat, at the crystal's composition. r²SCAN relaxed the lowest candidates, and this is the lowest of those that ended soundly, or the simplest that ties with it."}, "in_the_perfect_crystal": [{"form": "in place of Al", "r²SCAN": {"site_without_the_guest": {"neighbours": "4 Sc at a mean 2.89 Å and 8 Al at a mean 2.89 Å", "Voronoi_volume_A3": 17.1}, "guest_to_neighbours_A": {"Al": [2.82, 2.82, 2.82, 2.82, 2.83, 2.83, 2.83, 2.83], "Sc": [2.95, 2.95, 2.95, 2.95]}, "guest_Voronoi_volume_A3": 16.6, "largest_move_of_the_host_A": 0.07, "guest_Bader_charge_e": -0.72, "guest_Hirshfeld_moment_muB": 0.0}, "PBEsol": {"guest_Hirshfeld_moment_muB": 0.0}, "RPBE": {"guest_Hirshfeld_moment_muB": 0.0}}], "at_the_boundary": [{"form": "in place of Al, on the plane (the roomiest site)", "such_places_per_nm2": 1.81, "r²SCAN": {"site_without_the_guest": {"neighbours": "4 Sc at a mean 2.98 Å and 8 Al at a mean 2.94 Å", "Voronoi_volume_A3": 18.5}, "guest_to_neighbours_A": {"Al": [2.86, 2.86, 2.86, 2.86, 2.9, 2.9, 2.9, 2.9], "Sc": [2.93, 2.93, 3.05, 3.05]}, "guest_Voronoi_volume_A3": 17.9, "largest_move_of_the_host_A": 0.09, "guest_Bader_charge_e": -0.64, "guest_Hirshfeld_moment_muB": 0.0, "segregation_energy_eV": -0.35}, "PBEsol": {"guest_Hirshfeld_moment_muB": 0.0}, "RPBE": {"guest_Hirshfeld_moment_muB": 0.0}}, {"form": "in place of Al, 1.4 Å from the plane", "such_places_per_nm2": 3.61, "r²SCAN": {"site_without_the_guest": {"neighbours": "7 Al at a mean 2.88 Å and 4 Sc at a mean 2.89 Å", "Voronoi_volume_A3": 17.8}, "guest_to_neighbours_A": {"Al": [2.7, 2.8, 2.8, 2.94, 2.94, 2.96, 2.97], "Sc": [2.94, 2.97, 2.97, 2.97]}, "guest_Voronoi_volume_A3": 18.2, "largest_move_of_the_host_A": 0.19, "guest_Bader_charge_e": -0.71, "guest_Hirshfeld_moment_muB": 0.0, "segregation_energy_eV": -0.2}}, {"form": "in place of Al, 3.8 Å from the plane", "such_places_per_nm2": 3.61, "r²SCAN": {"site_without_the_guest": {"neighbours": "8 Al at a mean 2.90 Å and 4 Sc at a mean 2.89 Å", "Voronoi_volume_A3": 17.1}, "guest_to_neighbours_A": {"Al": [2.8, 2.8, 2.82, 2.82, 2.86, 2.86, 2.89, 2.89], "Sc": [2.93, 2.95, 2.95, 2.96]}, "guest_Voronoi_volume_A3": 16.8, "largest_move_of_the_host_A": 0.09, "guest_Bader_charge_e": -0.66, "guest_Hirshfeld_moment_muB": 0.0, "segregation_energy_eV": -0.13}}, {"form": "in place of Al, on the plane", "such_places_per_nm2": 3.61, "r²SCAN": {"site_without_the_guest": {"neighbours": "8 Al at a mean 2.93 Å and 4 Sc at a mean 3.00 Å", "Voronoi_volume_A3": 18.5}, "guest_to_neighbours_A": {"Al": [2.82, 2.86, 2.86, 2.88, 2.91, 2.91, 2.91, 2.92], "Sc": [3.02, 3.02, 3.03, 3.04]}, "guest_Voronoi_volume_A3": 18.0, "largest_move_of_the_host_A": 0.08, "guest_Bader_charge_e": -0.64, "guest_Hirshfeld_moment_muB": 0.0, "segregation_energy_eV": -0.1}}, {"form": "in place of Al, 2.6 Å from the plane", "such_places_per_nm2": 3.61, "r²SCAN": {"site_without_the_guest": {"neighbours": "8 Al at a mean 2.92 Å and 4 Sc at a mean 2.88 Å", "Voronoi_volume_A3": 17.4}, "guest_to_neighbours_A": {"Al": [2.8, 2.8, 2.87, 2.87, 2.88, 2.88, 2.92, 2.92], "Sc": [2.89, 2.95, 2.95, 2.99]}, "guest_Voronoi_volume_A3": 17.1, "largest_move_of_the_host_A": 0.12, "guest_Bader_charge_e": -0.58, "guest_Hirshfeld_moment_muB": 0.0, "segregation_energy_eV": -0.1}}, {"form": "in place of Al, 1.4 Å from the plane", "such_places_per_nm2": 7.22, "r²SCAN": {"site_without_the_guest": {"neighbours": "8 Al at a mean 2.86 Å and 3 Sc at a mean 2.94 Å", "Voronoi_volume_A3": 17.7}, "guest_to_neighbours_A": {"Al": [2.66, 2.82, 2.82, 2.84, 2.85, 2.85, 2.88, 2.93], "Sc": [2.95, 3.02, 3.05]}, "guest_Voronoi_volume_A3": 17.6, "largest_move_of_the_host_A": 0.12, "guest_Bader_charge_e": -0.81, "guest_Hirshfeld_moment_muB": 0.0, "segregation_energy_eV": 0.02}}, {"form": "in place of Al, 3.9 Å from the plane (the tightest site)", "such_places_per_nm2": 7.22, "r²SCAN": {"site_without_the_guest": {"neighbours": "4 Sc at a mean 2.86 Å and 8 Al at a mean 2.90 Å", "Voronoi_volume_A3": 17.0}, "guest_to_neighbours_A": {"Al": [2.82, 2.82, 2.83, 2.83, 2.84, 2.85, 2.85, 2.88], "Sc": [2.86, 2.93, 2.93, 2.95]}, "guest_Voronoi_volume_A3": 16.6, "largest_move_of_the_host_A": 0.09, "guest_Bader_charge_e": -0.71, "guest_Hirshfeld_moment_muB": 0.0, "segregation_energy_eV": 0.19}}], "lowest_form": {"segregation_energy_eV": {"r²SCAN": -0.35, "PBEsol": -0.3, "RPBE": -0.24}, "agreement": "The methods agree on the sign. In r²SCAN, PBEsol and RPBE the boundary binds the guest. They span 0.11 eV, or 31% of the largest."}, "cohesion": {"method": "The cell is parted at the weakest cut that was found for the clean boundary (others may be as weak) by 13 Å of vacuum, with a dipole correction, and relaxed. The change in the work of separation is the guest's energy on the faces less that in its lowest form at the boundary (Rice and Wang's measure), so a positive one strengthens it and a negative one embrittles it. This is ideal brittle parting, with no plasticity, and it matters only as far as the guest gathers there. r²SCAN relaxed 4 of the potential's forms on the faces.", "lab_check": "Too few measurements could be compared to pass or fail our changes to cohesion in conducting compounds. r²SCAN had the right sign for 0 of 2 guests that mechanical tests find to strengthen NiAl's boundaries, or for 2 of 2 with the guest left where the cut finds it. No other compound was checked.", "with_the_guest_in_its_lowest_form_on_or_just_under_either_face": {"form": "in place of Al, 2.2 Å beneath the outermost plane of a face that ends in Al and Sc", "r²SCAN": {"site_without_the_guest": {"neighbours": "8 Al at a mean 2.86 Å and 4 Sc at a mean 2.92 Å", "Voronoi_volume_A3": 16.9}, "guest_to_neighbours_A": {"Al": [2.77, 2.77, 2.79, 2.81, 2.91, 2.91, 2.99, 2.99], "Sc": [2.97, 2.97, 3.01, 3.02]}, "guest_Voronoi_volume_A3": 17.3, "largest_move_of_the_host_A": 0.23, "guest_Bader_charge_e": -0.69, "guest_Hirshfeld_moment_muB": 0.0, "change_in_work_function_eV": 0.14, "segregation_energy_eV": -0.11}, "PBEsol": {"guest_Hirshfeld_moment_muB": 0.0}, "RPBE": {"guest_Hirshfeld_moment_muB": 0.0}, "change_in_work_of_separation_eV_per_guest": {"r²SCAN": 0.25, "PBEsol": 0.25, "RPBE": 0.25}, "at_this_coverage": {"r²SCAN": {"J_m2": 0.04, "percent_of_the_clean_work": 1.4}}, "agreement": "The methods agree on the sign. In r²SCAN, PBEsol and RPBE it raises the work of separation of the boundary. They span 0.00 eV, or 0% of the largest."}, "with_the_guest_left_where_that_cut_finds_it": {"form": "in place of Al, in the outermost plane of a face that ends in Al and Sc", "r²SCAN": {"site_without_the_guest": {"neighbours": "4 Al at a mean 2.78 Å and 3 Sc at a mean 2.92 Å"}, "guest_to_neighbours_A": {"Al": [2.75, 2.75, 2.76, 2.77], "Sc": [2.9, 2.92, 2.92]}, "largest_move_of_the_host_A": 0.07, "guest_Bader_charge_e": -1.2, "guest_Hirshfeld_moment_muB": 1.89, "change_in_work_function_eV": 0.02, "segregation_energy_eV": 1.75}, "PBEsol": {"guest_Hirshfeld_moment_muB": 1.01}, "RPBE": {"guest_Hirshfeld_moment_muB": 1.53}, "change_in_work_of_separation_eV_per_guest": {"r²SCAN": 2.11, "PBEsol": 2.18, "RPBE": 2.07}, "at_this_coverage": {"r²SCAN": {"J_m2": 0.31, "percent_of_the_clean_work": 11.9}}, "agreement": "The methods agree on the sign. In r²SCAN, PBEsol and RPBE it raises the work of this parting, which isn't the easiest. They span 0.11 eV, or 5% of the largest."}}, "structure": {"about": "The lowest form at the boundary, relaxed in r²SCAN, in Å, from the guest outwards. The boundary is normal to z.", "cell": [[11.559, 0.0, 0.0], [-2.89, 9.584, 0.0], [0.0, 0.0, 27.679]], "atoms": "Ta 0.00 0.00 0.00; Al -1.38 2.12 -1.34; Al -1.38 2.12 1.34; Al 1.38 2.12 1.34; Al 1.38 2.12 -1.34; Al 1.40 -0.42 2.50; Al 1.40 -0.42 -2.50; Al -1.41 -0.42 -2.50; Al -1.41 -0.42 2.50; Sc 2.93 -0.06 0.00; Sc -2.93 -0.06 0.00; Sc -0.01 -2.68 1.46; Sc 0.00 -2.68 -1.46; Al 2.88 -2.65 1.39; Al -2.89 -2.65 -1.39; Al 2.89 -2.66 -1.39; Al -2.90 -2.65 1.39; Al 0.00 1.71 -3.83; Al 0.00 1.71 3.83; Al -1.40 4.73 0.00; Al 1.42 4.75 0.00; Al 4.33 2.19 1.35; Al 4.31 -0.43 2.57; Al 4.33 2.19 -1.35; Al -4.31 -0.43 -2.57; Al 4.32 -0.43 -2.57; Al -4.32 -0.43 2.57; Al -4.34 2.19 -1.36; Al -4.34 2.19 1.36; Sc 0.00 4.35 -2.63; Sc 0.00 4.36 2.63; Sc 2.88 1.72 3.85; Sc 2.89 1.72 -3.85; Sc -2.89 1.72 -3.85; Sc -2.89 1.72 3.85; Al 1.45 -3.06 3.85; Al -1.45 -3.06 -3.84; Al 1.45 -3.06 -3.85; Al -1.46 -3.07 3.85; Sc -0.01 -0.89 5.07; Sc 0.00 -0.89 -5.07; Al 2.88 4.27 2.54; Al 2.88 4.28 -2.54; Al -2.88 4.28 -2.55; Al -2.88 4.28 2.55; Al -5.78 0.06 0.00; Al 2.88 -0.90 5.05; Al -2.89 -0.90 -5.05; Al 2.89 -0.90 -5.05; Al -2.89 -0.90 5.05; Al -4.39 4.74 0.00; Sc 5.77 -2.64 1.47; Sc 5.78 -2.64 -1.47; Al 1.45 3.89 5.08; Al -1.45 3.89 -5.08; Al -1.45 3.89 5.08; Al 1.45 3.89 -5.08; Al 4.33 -3.08 3.86; Al -4.34 -3.08 -3.86; Al 4.34 -3.08 -3.86; Al -4.34 -3.08 3.85; Al 1.44 1.27 6.31; Al -1.44 1.28 -6.31; Al 1.44 1.27 -6.32; Al -1.45 1.28 6.32; Al -5.78 1.72 -3.81; Al -5.78 1.72 3.81; Al 0.00 -3.51 -6.31; Al 0.00 -3.51 6.32; Sc -5.78 4.35 -2.62; Sc -5.79 4.35 2.62; Al 4.33 3.89 5.07; Sc 5.78 -0.89 5.04; Al 4.33 3.89 -5.07; Al -4.33 3.89 -5.07; Sc 5.78 -0.89 -5.05; Al -4.34 3.89 5.07; Al 4.33 1.27 6.31; Al 4.34 1.28 -6.31; Al -4.34 1.28 -6.31; Al -4.34 1.28 6.31; Sc 2.88 -3.51 6.31; Sc 2.89 -3.51 -6.31; Sc -2.89 -3.51 -6.31; Sc -2.89 -3.51 6.30; Al -1.44 -1.33 -7.55; Al 1.44 -1.33 7.55; Al 1.44 -1.33 -7.55; Al -1.45 -1.33 7.55; Al 0.00 3.46 7.53; Al 0.00 3.46 -7.53; Al -7.20 4.76 0.00; Sc 2.89 3.46 7.54; Sc -2.89 3.46 -7.54; Sc 2.89 3.46 -7.54; Sc -2.89 3.46 7.54; Al 4.33 -1.33 7.54; Al 4.34 -1.33 -7.54; Al -4.34 -1.33 -7.54; Al -4.34 -1.33 7.54; Sc 0.00 0.84 -8.81; Sc 0.00 0.84 8.81; Al 5.78 -3.51 6.31; Al 5.78 -3.51 -6.31; Al 2.89 0.84 8.79; Al -2.89 0.85 -8.79; Al 2.89 0.85 -8.79; Al -2.89 0.85 8.80; Al -1.45 -3.95 -8.77; Al -1.45 -3.94 8.78; Al 1.45 -3.94 -8.78; Al 1.45 -3.95 8.78; Al -5.78 3.45 -7.53; Al -5.78 3.45 7.53; Al 0.00 -1.77 -10.03; Al 0.00 -1.77 10.04; Al 1.45 3.02 -9.99; Al 1.44 3.03 9.99; Al -1.45 3.03 -9.99; Al -1.45 3.02 9.99; Al 4.33 -3.94 8.77; Al 4.33 -3.94 -8.77; Al -4.33 -3.94 -8.77; Al -4.33 -3.95 8.77; Sc -2.89 -1.77 -10.01; Sc -5.78 0.84 -8.81; Sc 2.89 -1.77 10.01; Sc 2.89 -1.77 -10.01; Sc -2.89 -1.77 10.01; Sc -5.78 0.84 8.81; Al 4.33 3.02 -9.99; Al 4.33 3.02 9.99; Al -4.33 3.02 -9.99; Al -4.34 3.03 9.99; Al -1.45 0.37 -11.29; Al 1.45 0.37 -11.29; Al 1.45 0.37 11.29; Al -1.46 0.37 11.29; Al 5.78 -1.77 10.03; Al 5.78 -1.77 -10.03; Sc 0.00 -4.41 -11.23; Sc 0.00 -4.41 11.23; Al 4.32 0.37 11.29; Al -4.33 0.37 -11.29; Al 4.33 0.37 -11.29; Al -4.33 0.37 11.29; Al 2.89 -4.36 -11.28; Al 2.89 -4.35 11.29; Al -2.89 -4.35 -11.28; Al -2.89 -4.35 11.29; Sc 0.00 2.58 -12.37; Sc 0.00 2.58 12.37; Al 1.43 -2.25 -12.48; Al -1.44 -2.25 -12.48; Al 1.43 -2.25 12.49; Al -1.44 -2.25 12.49; Al 2.89 2.58 -12.45; Al -2.89 2.58 -12.45; Al 2.89 2.58 12.45; Al -2.89 2.58 12.45; Sc 5.78 -4.41 -11.22; Sc 5.78 -4.41 11.23; Al 4.34 -2.25 -12.48; Al -4.35 -2.25 -12.48; Al 4.34 -2.25 12.49; Al -4.35 -2.25 12.49; Al 0.00 -0.12 -13.84; Sc -5.78 2.58 -12.37; Sc -5.78 2.58 12.37; Sc 2.89 0.01 -13.84; Sc -2.89 0.01 -13.84; Al 1.48 4.74 -13.84; Al -1.48 4.74 -13.84; Al 5.78 -0.12 -13.84; Al 4.30 4.74 -13.84; Al -4.30 4.74 -13.84"}, "run_times": ["relaxations with the learned potential PET-MAD, which propose the guest's sites, 3 runs (108 to 176 atoms): 96 to 261 s each on 16 vCPUs (AMD EPYC, Intel Xeon).", "r²SCAN relaxation, 17 runs (108 to 176 atoms): 29 to 576 s each on 8 vCPUs (AMD EPYC, Intel Xeon, Intel Xeon 6975P-C).", "r²SCAN single point, with a search for lower electronic states, in the DFT code, 2 runs (108 atoms): 216 to 359 s each on 8 vCPUs (AMD EPYC).", "PBEsol stresses of the perfect crystal, for its lattice, in the DFT code (4 atoms): 5 s on 16 vCPUs (AMD EPYC).", "PBEsol single point, with a search for lower electronic states, in the DFT code, 2 runs (108 atoms): 84 to 123 s each on 8 vCPUs (AMD EPYC).", "RPBE stresses of the perfect crystal, for its lattice, in the DFT code (4 atoms): 5 s on 16 vCPUs (AMD EPYC).", "RPBE single point, with a search for lower electronic states, in the DFT code, 2 runs (108 atoms): 97 to 171 s each on 8 vCPUs (AMD EPYC, Intel Xeon).", "r²SCAN single point, with a search for lower electronic states, in the DFT code, 8 runs (176 atoms): 540 to 1,417 s each on 16 vCPUs (AMD EPYC, Intel Xeon).", "PBEsol single point, with a search for lower electronic states, in the DFT code (176 atoms): 287 s on 16 vCPUs (Intel Xeon 6975P-C).", "PBEsol single point, with a search for lower electronic states, in the DFT code, 2 runs (176 atoms): 17 to 23 s each on one H200.", "RPBE single point, with a search for lower electronic states, in the DFT code (176 atoms): 331 s on 16 vCPUs (Intel Xeon 6975P-C).", "RPBE single point, with a search for lower electronic states, in the DFT code, 2 runs (176 atoms): 30 s each on one H200.", "r²SCAN single point, with a search for lower electronic states, in the DFT code (176 atoms): 45 s on one H200.", "r²SCAN single point, with a search for lower electronic states, in the DFT code, 3 runs (176 atoms): 54 to 73 s each on one H100.", "r²SCAN relaxation, in which at least one calculation stopped for want of memory: 1,645 s on 8 vCPUs (Intel Xeon Platinum 8488C).", "r²SCAN relaxation (176 atoms): 24 s on one H100.", "PBEsol single point, with a search for lower electronic states, in the DFT code, 2 runs (176 atoms): 22 to 27 s each on one H100.", "RPBE single point, with a search for lower electronic states, in the DFT code, 2 runs (176 atoms): 25 to 27 s each on one H100."]}